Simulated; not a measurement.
{"formula": "MgCoRhSn", "space_group": "F-43m", "property": "orbital make-up of the electronic states", "method": {"name": "r²SCAN, with Löwdin's projections of the states", "program": "our DFT code", "known_error": "In our tests on 61 crystals, our DFT code and VASP agreed within 0.05 eV on a centre and 1 point on a share nine times in ten, but another choice of orbitals often changes a share by 10 to 60% of itself, and typically moves a centre by 0.1 eV, or by 0.3 for an early metal's d and 0.7 for a metal's p."}, "notes": ["Our DFT code projects the states on free atoms' orbitals, made orthogonal by Löwdin's method, and our own script averages over energy, so counts and shares are approximate.", "A shell's centre is the mean energy of the middle 80% of its filled states, over all its element's atoms, and its marks are the means around their 10% and 90% points. Its count includes its share of the bonds, so a formally empty shell has one too.", "Energies are from the Fermi level, and states are counted down to −12 eV, or −17 for Sn 5s and Sn 5p. A shell may have gaps between its marks, so its centre is a mean and needn't be a level. Weight in a distant band can pull a mark far out, and the centre too.", "Densities of states are of both spins, and are converged to about 5%, except beside narrow peaks and in dips. Those at the Fermi level are averaged over about 0.1 eV, so beside a steep edge they take in its tail.", "The rest of the states lies in shells that aren't named, such as most elements' outer s, or in no orbital, as between the atoms. Most metals' empty p shells aren't projected on, so their neighbours' counts and shares take in part of that weight.", "These states are calculated without spin–orbit coupling, which would split Sn 5p.", "The remaining notes are on the crystal's structure and ground state.", "r²SCAN puts the magnetic metals Cr, Fe and Co too low in energy beside many of their compounds, so one that has been made can seem unstable, most of all where that element is among its competing phases.", "r²SCAN can give a metal moments that are too large, or that the real one lacks, and can choose the wrong order."], "caution": "The crystal's structure or ground state is in some doubt; see the notes after the results.", "structure": {"cell": {"a": 6.231}, "sites": [["Mg", "4a", 0, 0, 0], ["Co", "4c", 0.25, 0.25, 0.25], ["Rh", "4d", 0.75, 0.75, 0.75], ["Sn", "4b", 0.5, 0.5, 0.5]], "relaxed_in": "r²SCAN", "starting_structure": "a calculated one from the Open Quantum Materials Database"}, "values": {"filled_shells": {"Co 3d": {"electrons_per_atom": 8.0, "centre_eV": -1.85, "lower_mark_eV": -3.5, "upper_mark_eV": -0.7}, "Rh 4d": {"electrons_per_atom": 8.7, "centre_eV": -2.54, "lower_mark_eV": -4.4, "upper_mark_eV": -1.1}, "Sn 5s": {"electrons_per_atom": 1.4, "centre_eV": -8.54, "lower_mark_eV": -9.8, "upper_mark_eV": -4.4}, "Sn 5p": {"electrons_per_atom": 3.2, "centre_eV": -3.9, "lower_mark_eV": -5.9, "upper_mark_eV": -1.0}}, "states_at_the_fermi_level_per_eV_per_atom": 0.25, "mean_states_per_eV_per_atom_in_ranges_from_the_fermi_level": {"−1.5 to 0 eV": 0.94, "−0.3 to 0 eV": 0.36, "0 to 0.3 eV": 0.23, "0 to 1.5 eV": 0.4}, "shares_at_the_fermi_level_percent": {"Rh 4d": 29, "Co 3d": 28, "Sn 5p": 23, "Sn 5s": 3, "the rest": 16}, "states_at_the_fermi_level_per_eV_per_atom_of_its_element": {"Co 3d": 0.29, "Rh 4d": 0.29, "Sn 5s": 0.027, "Sn 5p": 0.24}}, "ground_state": {"method": "r²SCAN", "program": "our DFT code", "energy_above_hull_meV_per_atom": 60, "magnetic_order": "antiferromagnetic"}, "notes_on_the_results": {"notes": ["Within 1.5 eV of the Fermi level the density of states, per eV and atom and averaged over about 0.1 eV, is highest (1.64) at −0.95 eV. It stays above half of that from −2.53 to −0.73 eV, which reaches beyond those 1.5 eV. Within 1.5 eV of the Fermi level it is lowest (0.23) at +0.05 eV.", "The remaining notes are on the crystal's structure and ground state.", "In its magnetic order, a distortion strains the crystal by up to 1.4%, which is averaged out in the structure that is given."]}, "run_times": {"this_property": ["Our DFT code, r²SCAN single point with density of states (16 atoms, 7×7×7 k-mesh, 12×12×12 k-mesh for the density of states, spin-polarised): 94 s on 16 vCPUs (AMD EPYC)."]}}